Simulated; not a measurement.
{"formula": "PtTe2S6", "space_group": "C2/m", "property": "effective masses", "method": {"name": "r²SCAN+rVV10 without spin–orbit coupling or phonons, as the bare bands' conductivity masses, averaged over each edge's carriers at 300 K", "program": "The DFT code and BoltzTraP2 26.3.1", "known_error": "In our tests against HSE06 with spin–orbit coupling, r²SCAN's mean masses were 8% off for the electrons of 12 semiconductors and 13% off for the holes of nine, which were mostly too light."}, "notes": ["A carrier's mass is the harmonic mean over directions.", "The distance to the next band is the least at one k-point, among the states within 0.1 eV of the edge.", "Spin–orbit coupling on its heavy atoms can change the masses markedly.", "Coordinates of k are in the reciprocal axes of the conventional cell.", "The remaining notes are on the crystal's structure and ground state.", "Without spin–orbit coupling, a narrow gap in r²SCAN+rVV10 of a compound of Sb, Te, Hg or Tl can be too wide as well as too narrow."], "structure": {"cell": {"a": 11.668, "b": 3.614, "c": 11.026, "beta": 112.3}, "sites": [["Pt", "2a", 0, 0, 0], ["Te", "4i", 0.3637, 0, 0.6812], ["S", "4i", 0.0383, 0, 0.8042], ["S", "4i", 0.3032, 0, 0.365], ["S", "4i", 0.3586, 0, 0.9107]], "relaxed_in": "r²SCAN+rVV10", "starting_structure": "a calculated one from the Alexandria database"}, "values": {"electron_mass_mₑ": 0.64, "electron_masses_by_direction_mₑ": {"along b": 0.36, "at 3° from the normal to the bc plane": 0.85, "at 3° from c": 1.4}, "electron_density_of_states_mass_mₑ": 1.2, "effective_density_of_conduction_states_at_300_K_per_cm3": 3.4e+19, "conduction_bottom_at": "near k = (0.97, 0, −0.3)", "distance_to_the_next_conduction_band_eV": 0.49, "hole_mass_mₑ": 1.1, "hole_masses_by_direction_mₑ": {"along b": 0.8, "at 4° from c": 0.95, "at 4° from the normal to the bc plane": 2.4}, "hole_density_of_states_mass_mₑ": 3.3, "effective_density_of_valence_states_at_300_K_per_cm3": 1.5e+20, "valence_top_at": "near k = (0.51, 0.11, −0.38)", "distance_to_the_next_valence_band_eV": 0.44}, "ground_state": {"method": "r²SCAN+rVV10", "program": "dft", "energy_above_hull_meV_per_atom": 68, "magnetic_order": "none"}, "run_times": {"this_property": ["r²SCAN+rVV10 single point with band energies, 5 runs (9 atoms, 135 k-points): from 9 s (bands at 263 k-points) to 11 s (bands at 320 k-points) on 16 vCPUs (AMD EPYC), summing to 50 s.", "r²SCAN+rVV10 single point with band energies (9 atoms, 135 k-points, bands at 2 k-points): 11 s on 4 vCPUs (AMD EPYC).", "BoltzTraP2, band interpolation and Boltzmann transport (9 atoms, 3 bands, 579 irreducible k-points): 4 s on 4 vCPUs (AMD EPYC).", "Together these used 14 vCPU-minutes."]}}